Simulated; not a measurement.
{"film": "amorphous In–Ga–Zn oxide (In:Ga:Zn = 3:1:1)", "defect": "an oxygen vacancy", "method": "Plane-wave PAW DFT in VASP 6.6.1, with the potentials In_d, Ga_d_GW, Zn, O and H, at 450 eV, in a periodic amorphous cell of about 72 metal atoms, made self-consistent at the one k-point (¼, ¼, ¼). Each run begins with a rough one in PBEsol, which in a charged cell gives a BRMIX warning, as it starts from neutral atoms. Every run is a single point at a structure that r²SCAN relaxed in our DFT code, in a cell that a learned potential had quenched. A defect's structure is a minimum from a search about one site. It needn't be the lowest there, nor its charge the stable one. The cell has one defect for about 100 O, and a uniform background cancels any charge. Its O are matched to the perfect film's by the least movement, which also names any vacant site, and a distance from the defect is from the nearest of that site and its H. r²SCAN and LAK are meta-GGAs, and HSE06 is a screened hybrid. A hyperfine coupling, as ESR or ENDOR sees it, is between the cell's one unpaired electron and a nucleus, with the atoms at rest, scalar relativity and no spin–orbit coupling. It has an isotropic (Fermi contact) part and a dipolar one, and its principal values include both. The core's polarisation is included for O, and left out for the metals. The nuclear g-factors are 5.586 for ¹H, −0.758 for ¹⁷O, 1.231 for ¹¹⁵In, 1.344 for ⁶⁹Ga and 0.350 for ⁶⁷Zn, from PySCF's table. An atom's spin is that within its own sphere, so the atoms' spins add up to less than one, and H's small sphere holds only about 37% of a neutral H atom's. The spread is the share of the atoms over which the spin lies, by the participation ratio of their spins' sizes. The pattern's standard deviation is that in field of all the ESR lines together, resolved splittings included, from the couplings of all the cell's In, Ga and H, taken as those isotopes, over all directions, at a g of 2 and in a much greater field. It isn't one line's width, and where one nucleus gives most of it, ESR may see separate lines. In, Ga and Zn count as bonded to O within 2.65, 2.35 and 2.5 Å, and to H within 2.45, 2.2 and 2.25, and H to O within 1.3.", "film's_making": "The film is modelled by 8 cubic, periodic and stoichiometric cells of 168 atoms, with no surface and no hydrogen of their own. A learned potential cooled each from a melt, at 10 K/ps from 1,900 to 700 K, at no pressure. r²SCAN relaxed the cells to zero pressure, though a cube keeps a shear stress of about 1 GPa, and aged them: it put a vacancy (neutral, and +2) or a proton at each O, or a hydride beside each metal atom, relaxed, undid that and relaxed again, and kept any form that was over 0.04 eV lower with no O–O or metal–metal bond. A wider search can still find lower ones. A sputtered or ALD film isn't made so, and its structure may differ.", "known_errors": "Such a form is almost never the stable one, and many sites have none. Of about 2,100, 99% lay over the mean of the two neighbouring charges in HSE06, and a neutral H atom by 1.7 to 3.2 eV. In eight small radicals in r²SCAN, each element's largest principal values were on average within 3% of those of PySCF with all electrons. In another, whose spin lies in a p orbital of O, r²SCAN's isotropic part there was 50% too large, and HSE06's 4%. At a Zn with spin in its d shell, the core's term that is left out can exceed the isotropic coupling. In six defects' cells in r²SCAN, four k-points moved the largest isotropic coupling by at most 3%, though in three the gap closed, so a larger cell, which wasn't tried, might not hold the electron so. LAK's and HSE06's values are at r²SCAN's structure, and would differ at their own. No second code has repeated a film.", "lab_check": "Against the largest principal values at ten nuclei, of interstitial Zn in ZnSe, H in CaF₂, muonium in MgO and the radicals ZnH, GaO and InO, HSE06's median miss was 5%, with eight within 30%, which passes our bars of 15% and three quarters. r²SCAN's was 5%, and LAK's 6%. But the only Ga and In among them, in GaO and InO, were 46 and 68% too small in HSE06, 30 and 44% in r²SCAN, and 10 and 12% in LAK. We found no measured coupling of a vacancy, or in a film.", "series": "Hyperfine couplings: oxygen vacancies in amorphous In–Ga–Zn oxide (In:Ga:Zn = 3:1:1)", "cell": {"name": "cell 1, site 124", "atoms_with_no_defect": "In42 Ga14 Zn14 O98", "side_Å": 13.01, "film's_density_g/cm³": 6.27}, "charge": "+1", "metals_about_the_vacant_site_in_the_perfect_film": "In3", "electrons": "one more than O²⁻, OH⁻, H⁻ and H₂ need", "spin's_spread": {"r²SCAN": 0.055, "LAK": 0.053, "HSE06": 0.047}, "atom_with_the_most_spin_in_its_sphere": {"r²SCAN": "In 25", "LAK": "In 25", "HSE06": "In 25"}, "nuclei,_which_are_any_H_and_the_atoms_with_the_most_spin_or_contact_density": [{"nucleus": "¹¹⁵In of atom 25", "neighbours": "O at 2.10, 2.18, 2.20 and 2.21 Å; nearest metal In at 3.09 Å", "from_the_defect_Å": 1.87, "in_the_perfect_film": "O at 2.06, 2.07, 2.18, 2.18 and 2.18 Å; nearest metal In at 3.11 Å", "moved_from_there_Å": 0.19, "spin_in_s,_p_and_d": {"r²SCAN": "0.069 0.072 0.007", "LAK": "0.074 0.081 0.005", "HSE06": "0.082 0.074 0.008"}, "isotropic_coupling_MHz": {"r²SCAN": 2067, "LAK": 2044, "HSE06": 2250}, "principal_values_MHz": {"r²SCAN": [1992, 1993, 2217], "LAK": [1963, 1965, 2204], "HSE06": [2168, 2170, 2412]}}, {"nucleus": "¹¹⁵In of atom 21", "neighbours": "O at 2.11, 2.13, 2.15 and 2.21 Å; nearest metal Zn at 2.98 Å", "from_the_defect_Å": 2.12, "in_the_perfect_film": "O at 2.06, 2.14, 2.15, 2.15 and 2.19 Å; nearest metal Zn at 2.98 Å", "moved_from_there_Å": 0.13, "spin_in_s,_p_and_d": {"r²SCAN": "0.051 0.067 0.009", "LAK": "0.055 0.074 0.007", "HSE06": "0.060 0.068 0.010"}, "isotropic_coupling_MHz": {"r²SCAN": 1516, "LAK": 1522, "HSE06": 1641}, "principal_values_MHz": {"r²SCAN": [1441, 1443, 1662], "LAK": [1443, 1444, 1678], "HSE06": [1561, 1563, 1800]}}, {"nucleus": "¹⁷O of atom 146", "neighbours_(and_how_many_O_each_metal_has)": "Ga at 1.94 Å (5 O), Zn at 1.99 Å (4 O), Zn at 2.11 Å (5 O), In at 2.13 Å (4 O)", "from_the_defect_Å": 3.24, "in_the_perfect_film": "Ga at 1.94 Å (5 O), Zn at 1.98 Å (4 O), Zn at 2.14 Å (5 O), In at 2.15 Å (5 O)", "moved_from_there_Å": 0.05, "spin_in_s,_p_and_d": {"r²SCAN": "0.003 0.073 0.000", "LAK": "0.003 0.071 0.000", "HSE06": "0.004 0.070 0.000"}, "isotropic_coupling_MHz": {"r²SCAN": -25.8, "HSE06": -26.8}, "principal_values_MHz": {"r²SCAN": [-11.5, -11.6, -54.4], "LAK": [-16.2, -16.3, -55.5], "HSE06": [-12.8, -13.0, -54.7]}}, {"nucleus": "¹⁷O of atom 158", "neighbours_(and_how_many_O_each_metal_has)": "In at 2.06 Å (5 O), In at 2.11 Å (4 O), In at 2.13 Å (5 O)", "from_the_defect_Å": 3.67, "in_the_perfect_film": "In at 2.06 Å (5 O), In at 2.12 Å (5 O), In at 2.14 Å (5 O)", "moved_from_there_Å": 0.15, "spin_in_s,_p_and_d": {"r²SCAN": "0.003 0.045 0.000", "LAK": "0.003 0.048 0.000", "HSE06": "0.003 0.044 0.000"}, "isotropic_coupling_MHz": {"r²SCAN": -21.2, "LAK": -23.6, "HSE06": -20.5}, "principal_values_MHz": {"r²SCAN": [-12.3, -12.4, -38.8], "LAK": [-14.8, -14.8, -41.1], "HSE06": [-11.6, -11.9, -38.0]}}, {"nucleus": "¹¹⁵In of atom 4", "neighbours": "O at 2.08, 2.10, 2.11, 2.16, 2.29 and 2.58 Å; nearest metal Zn at 2.92 Å", "from_the_defect_Å": 4.84, "in_the_perfect_film": "O at 2.06, 2.08, 2.12, 2.14 and 2.32 Å; nearest metal Zn at 2.92 Å", "moved_from_there_Å": 0.09, "spin_in_s,_p_and_d": {"r²SCAN": "0.001 0.001 0.001", "LAK": "0.001 0.002 0.001", "HSE06": "0.001 0.001 0.001"}, "isotropic_coupling_MHz": {"r²SCAN": 31.9, "LAK": 31.0, "HSE06": 30.9}, "principal_values_MHz": {"r²SCAN": [29.9, 30.1, 35.5], "LAK": [28.9, 29.1, 35.1], "HSE06": [29.0, 29.2, 34.4]}}, {"nucleus": "¹¹⁵In of atom 7", "neighbours": "O at 2.03, 2.16, 2.16, 2.16 and 2.20 Å; nearest metal In at 2.98 Å", "from_the_defect_Å": 2.66, "in_the_perfect_film": "O at 2.05, 2.17, 2.19, 2.22, 2.24 and 2.62 Å; nearest metal In at 3.10 Å", "moved_from_there_Å": 0.52, "spin_in_s,_p_and_d": {"r²SCAN": "-0.001 -0.001 0.000", "LAK": "-0.001 -0.002 0.000", "HSE06": "-0.001 -0.001 0.000"}, "isotropic_coupling_MHz": {"r²SCAN": -17.1, "LAK": -21.7, "HSE06": -17.0}, "principal_values_MHz": {"r²SCAN": [-16.4, -17.1, -17.9], "LAK": [-20.7, -21.7, -22.6], "HSE06": [-16.3, -16.8, -17.9]}}], "ESR_pattern's_standard_deviation_mT": {"whole": {"r²SCAN": 263.5, "LAK": 262.0, "HSE06": 286.3}, "without_the_nucleus_that_adds_most": {"r²SCAN": 156.0, "LAK": 156.6, "HSE06": 168.9}}, "run_times": ["r²SCAN single point with spin, and hyperfine couplings, in VASP (167 atoms): 3,872 s on 16 vCPUs (Intel Xeon).", "LAK single point with spin, and hyperfine couplings, in VASP (167 atoms): 2,146 s on 16 vCPUs (AMD EPYC).", "HSE06 single point with spin, and hyperfine couplings, in VASP (167 atoms): 2,822 s on 32 vCPUs (Intel Xeon)."]}